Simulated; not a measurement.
{"material": "amorphous SiO₂/largely crystalline HfO₂ with an oxide layer of 50% Lu and 50% Tl", "family": "dipole layers between amorphous silica and largely crystalline hafnia", "design": {"dopant": "Tl", "codopant": "Lu", "share": 50}, "added_cations_1e14_per_cm2": {"Lu": 3.63, "Tl": 3.63}, "method": "Learned potentials made this structure. NEP89 quenched the two films, and PET-MAD relaxed them, and then, with every mass set to 25 u, melted the middle of the stack at 5000 K, held it at 3200 K for 4.5 ps, cooled it to 1400 K in 9 ps and then to 100 K, and relaxed it. r²SCAN at 500 eV (PAW, Γ point, dipole correction) then relaxed it for up to 12 steps, towards 0.12 eV/Å. Atoms tagged 0 stayed where the potentials put them, and those tagged 2 moved as one body. The undoped stacks' and crystalline oxides' values were calculated beforehand in the DFT code, with the same PAW files. A threshold shift is the vacuum step of a blank, which is the same stack with a layer of HfO₂, less this stack's.", "check_against_measurements": "This method missed its check: for six elements, differences between mean shifts were 0.32 V off, where 0.25 was allowed and predicting no change gives 0.44. That supports a large change's direction, and not its size. The other quantities are unchecked. No measured shift was compared for Lu. No measured shift was compared for Tl.", "limits": "There is no silicon channel, gate metal or fixed charge, and the layer was put at the interface by hand. The potentials have no explicit long-range electrostatics. PET-MAD's energies favour large dipoles more than r²SCAN's do, so it probably exaggerates differences between layers. The slab's free faces can set its gap. The melt's height is fixed by an assumed volume for each oxide, which the added thickness mostly repeats.", "note": "This is one small glass. Its step scatters from glass to glass by 0.6 to 1.2 V, depending on the layer, so only the mean of many is a prediction. A state's shares are as the DFT code divides it among the atoms, and another division would give other shares.", "zero_of_the_shifts": "The blank only adds HfO₂ to HfO₂, which should shift nothing, yet its vacuum step lies 0.26 ± 0.05 V from that of the stack with no layer, for an unknown cause. So the zero of these shifts is unsure by about that much, and those from the blank were mostly more negative than the measured ones.", "threshold_shift_of_all_cells_V": {"mean": -0.734, "standard_error": 0.084, "cells": 125, "mean_from_the_stack_with_no_layer": -0.454}, "r2SCAN": {"vacuum_step_hafnia_less_silica_eV": 0.775, "slab_gap_eV": 2.659, "highest_filled_state_shares": {"Si": 0.0, "O": 0.94, "Hf": 0.05, "Lu": 0.0, "Tl": 0.0}, "lowest_empty_state_shares": {"Si": 0.03, "O": 0.31, "Hf": 0.01, "Lu": 0.01, "Tl": 0.65}, "threshold_shift_V": -2.641, "largest_force_left_eV_per_angstrom": 0.123, "dopants": {"Lu": {"effective_coordination_number": 5.26, "oxygen_bond_angstrom": 2.206, "share_of_its_oxygens_on_Si": 0.68, "share_of_its_oxygens_on_Hf": 0.53}, "Tl": {"effective_coordination_number": 2.54, "oxygen_bond_angstrom": 2.564, "share_of_its_oxygens_on_Si": 0.82, "share_of_its_oxygens_on_Hf": 0.45}}, "Si_O_Si_bridges": 40, "oxygens_on_one_Si": 17, "O_O_bonds": 0}, "structure_from_the_learned_potentials": {"cell_angstrom": [10.5, 10.5, 29.0], "elements": "Si O O O O Si O Si O O O O O O O O Si O O O O Si Si O Si Si Si Si O O O O O O O O O Si O O O Si Si O O O Si O Si Si Si Si O O Si O O O O O O O Si Si O O Si Si O Si O O O O O O O Hf O O O O O O Hf Hf Hf Hf Hf Hf Hf O O Hf Hf Hf Hf Hf Hf Hf Hf Hf Hf O O O O O Hf O O O Hf O O Hf O O O O O O O O O O O O O Hf O O Hf O O O O O Hf O O O O O Lu O O Tl O Tl Tl O O O O Lu Tl Lu O Lu", "tags": "0000011001100101111111111000100010000001101111100111010010010100111111102211121211121211122221211111122122122111212211122212221222112222111221121111111111111111", "positions_angstrom": [[9.438, 1.567, 7.315], [3.667, 6.087, 7.475], [10.252, 8.343, 5.695], [7.912, 2.169, 7.468], [0.241, 3.894, 8.596], [9.786, 8.625, 11.588], [5.522, 5.019, 14.463], [0.986, 3.529, 7.223], [6.335, 0.138, 7.23], [1.6, 6.194, 12.229], [7.799, 2.453, 11.355], [3.45, 8.221, 8.998], [4.907, 9.695, 5.338], [0.822, 1.84, 11.067], [9.073, 8.654, 8.194], [9.707, 7.102, 12.369], [0.048, 5.764, 12.278], [5.934, 4.27, 10.673], [10.148, 4.773, 10.942], [9.306, 3.05, 20.061], [2.642, 4.564, 13.965], [2.959, 5.898, 13.071], [6.586, 6.217, 13.924], [8.009, 5.607, 14.214], [9.619, 4.722, 9.409], [6.342, 1.71, 7.585], [2.511, 9.424, 8.408], [1.383, 8.343, 5.898], [3.452, 7.071, 14.045], [2.467, 2.821, 7.345], [5.47, 8.047, 7.278], [5.261, 2.635, 6.769], [6.281, 6.444, 12.272], [9.355, 0.16, 6.534], [1.267, 4.969, 6.549], [10.402, 2.577, 6.459], [9.43, 6.233, 8.935], [3.481, 10.419, 5.75], [10.253, 1.352, 8.709], [1.802, 10.368, 9.515], [5.29, 6.589, 9.632], [2.72, 5.62, 6.228], [5.685, 4.041, 15.808], [8.176, 4.012, 9.325], [6.162, 2.107, 9.194], [6.851, 2.012, 18.339], [1.79, 4.456, 15.372], [7.583, 8.795, 5.949], [6.082, 9.27, 6.414], [7.033, 3.18, 10.151], [7.541, 2.042, 16.895], [9.451, 7.742, 9.437], [2.229, 6.995, 5.464], [9.852, 10.219, 10.777], [9.071, 9.065, 6.606], [2.196, 9.582, 5.179], [0.939, 10.112, 14.996], [1.453, 8.596, 7.504], [3.56, 4.339, 5.562], [8.381, 8.199, 10.626], [3.37, 10.364, 7.39], [0.288, 8.016, 10.314], [4.518, 7.212, 8.287], [3.714, 2.834, 6.248], [6.697, 0.762, 16.207], [10.286, 4.542, 13.29], [10.056, 9.256, 14.617], [5.39, 5.749, 11.089], [7.228, 3.364, 15.926], [0.423, 0.648, 10.032], [0.678, 5.6, 15.615], [3.457, 1.497, 5.319], [0.297, 9.738, 21.794], [3.802, 1.964, 22.002], [0.956, 3.063, 15.319], [0.141, 6.715, 18.988], [3.543, 0.119, 15.946], [7.3, 0.492, 23.383], [3.512, 5.79, 19.136], [7.296, 9.737, 21.796], [1.083, 1.226, 17.327], [0.431, 8.934, 17.642], [0.845, 3.843, 18.514], [5.548, 6.898, 23.814], [9.6, 4.957, 19.239], [3.8, 0.49, 23.382], [2.2, 9.919, 17.346], [7.404, 0.604, 19.827], [10.473, 1.345, 15.65], [2.048, 8.329, 22.279], [9.049, 3.082, 22.298], [9.047, 4.456, 23.768], [2.05, 1.642, 23.818], [10.247, 6.962, 16.984], [5.549, 8.328, 22.278], [0.226, 8.965, 19.648], [3.839, 7.707, 19.126], [3.592, 0.959, 20.048], [7.244, 7.588, 19.174], [4.796, 1.179, 17.017], [2.819, 4.084, 18.53], [7.298, 5.748, 23.393], [3.798, 5.749, 23.392], [9.136, 2.069, 16.976], [9.048, 6.897, 23.814], [5.547, 9.703, 23.745], [5.406, 5.014, 17.015], [2.046, 4.456, 23.767], [5.55, 3.08, 22.299], [10.04, 7.786, 15.141], [8.395, 7.68, 17.396], [5.525, 1.101, 20.388], [0.298, 5.748, 23.392], [7.85, 5.785, 19.498], [3.797, 4.488, 21.813], [0.3, 0.492, 23.382], [2.184, 2.58, 20.193], [7.104, 9.741, 18.519], [2.965, 7.972, 17.238], [0.298, 4.49, 21.812], [5.548, 4.456, 23.767], [7.299, 4.49, 21.812], [2.136, 8.26, 20.127], [0.299, 1.967, 22.003], [9.052, 9.701, 23.746], [2.047, 6.898, 23.812], [5.52, 8.076, 20.194], [3.799, 7.212, 21.997], [0.298, 7.211, 21.995], [9.049, 8.327, 22.279], [1.653, 0.143, 19.451], [9.504, 0.396, 19.582], [2.051, 3.08, 22.298], [9.05, 1.64, 23.82], [7.298, 7.211, 21.996], [7.301, 1.966, 22.004], [3.973, 10.19, 18.458], [4.785, 2.702, 15.732], [0.378, 1.88, 19.251], [5.552, 1.641, 23.821], [2.05, 9.703, 23.747], [3.913, 2.333, 18.417], [8.886, 8.364, 20.197], [3.794, 9.737, 21.794], [4.436, 6.692, 16.121], [9.284, 5.135, 17.274], [8.932, 10.171, 15.38], [7.222, 0.825, 13.628], [5.613, 7.732, 17.637], [3.218, 9.603, 13.64], [3.143, 2.786, 10.886], [3.942, 5.5, 11.784], [6.23, 7.543, 14.836], [9.268, 2.174, 14.133], [9.795, 9.449, 13.018], [7.138, 8.953, 16.409], [6.461, 9.614, 10.576], [9.28, 4.34, 15.248], [2.84, 4.647, 16.588], [9.737, 2.788, 12.184]]}, "structure_after_r2SCAN": {"cell_angstrom": [10.5, 10.5, 29.0], "elements": "Si O O O O Si O Si O O O O O O O O Si O O O O Si Si O Si Si Si Si O O O O O O O O O Si O O O Si Si O O O Si O Si Si Si Si O O Si O O O O O O O Si Si O O Si Si O Si O O O O O O O Hf O O O O O O Hf Hf Hf Hf Hf Hf Hf O O Hf Hf Hf Hf Hf Hf Hf Hf Hf Hf O O O O O Hf O O O Hf O O Hf O O O O O O O O O O O O O Hf O O Hf O O O O O Hf O O O O O Lu O O Tl O Tl Tl O O O O Lu Tl Lu O Lu", "tags": "0000011001100101111111111000100010000001101111100111010010010100111111102211121211121211122221211111122122122111212211122212221222112222111221121111111111111111", "positions_angstrom": [[9.438, 1.567, 7.315], [3.667, 6.087, 7.475], [10.252, 8.343, 5.695], [7.912, 2.169, 7.468], [0.241, 3.894, 8.596], [9.912, 8.582, 11.546], [5.543, 4.64, 14.205], [0.986, 3.529, 7.223], [6.335, 0.138, 7.23], [1.523, 6.158, 12.232], [7.798, 2.41, 11.303], [3.45, 8.221, 8.998], [4.907, 9.695, 5.338], [0.927, 1.852, 11.041], [9.073, 8.654, 8.194], [9.615, 7.016, 12.262], [-0.022, 5.686, 12.267], [5.854, 4.17, 10.596], [10.099, 4.717, 10.92], [9.292, 2.711, 19.873], [2.647, 4.36, 13.771], [2.909, 5.779, 12.969], [6.567, 5.926, 13.804], [8.01, 5.376, 14.127], [9.594, 4.708, 9.389], [6.342, 1.71, 7.585], [2.511, 9.424, 8.408], [1.383, 8.343, 5.898], [3.443, 6.854, 14.016], [2.467, 2.821, 7.345], [5.47, 8.047, 7.278], [5.261, 2.635, 6.769], [6.279, 6.276, 12.184], [9.355, 0.16, 6.534], [1.267, 4.969, 6.549], [10.402, 2.577, 6.459], [9.43, 6.233, 8.935], [3.481, 10.419, 5.75], [10.253, 1.352, 8.709], [1.818, 10.357, 9.51], [5.295, 6.551, 9.593], [2.72, 5.62, 6.228], [5.71, 3.676, 15.569], [8.136, 4.02, 9.293], [6.169, 2.043, 9.184], [6.853, 1.652, 18.057], [1.854, 4.094, 15.216], [7.583, 8.795, 5.949], [6.082, 9.27, 6.414], [7.018, 3.14, 10.119], [7.591, 1.695, 16.636], [9.464, 7.739, 9.426], [2.229, 6.995, 5.464], [9.917, 10.242, 10.824], [9.071, 9.065, 6.606], [2.196, 9.582, 5.179], [1.172, 9.776, 15.084], [1.453, 8.596, 7.504], [3.56, 4.339, 5.562], [8.442, 8.269, 10.615], [3.37, 10.364, 7.39], [0.338, 8.002, 10.251], [4.518, 7.212, 8.287], [3.714, 2.834, 6.248], [6.802, 0.407, 15.919], [10.286, 4.418, 13.243], [10.344, 8.911, 14.554], [5.344, 5.651, 11.009], [7.254, 3.006, 15.665], [0.477, 0.667, 10.034], [0.708, 5.147, 15.595], [3.457, 1.497, 5.319], [0.297, 9.393, 21.598], [3.801, 1.619, 21.806], [1.183, 2.637, 14.993], [0.152, 6.375, 18.838], [3.714, -0.278, 15.796], [7.3, 0.147, 23.187], [3.561, 5.469, 18.868], [7.296, 9.393, 21.6], [1.113, 0.954, 17.183], [0.444, 8.614, 17.483], [0.844, 3.53, 18.335], [5.548, 6.554, 23.618], [9.589, 4.621, 19.091], [3.799, 0.145, 23.185], [2.224, 9.587, 17.14], [7.406, 0.259, 19.645], [10.581, 1.042, 15.491], [2.048, 7.984, 22.082], [9.048, 2.737, 22.102], [9.046, 4.111, 23.572], [2.049, 1.297, 23.622], [10.284, 6.629, 16.863], [5.548, 7.984, 22.082], [0.234, 8.658, 19.475], [3.841, 7.402, 18.978], [3.592, 0.633, 19.866], [7.259, 7.24, 18.996], [4.894, 0.834, 16.893], [2.821, 3.739, 18.374], [7.297, 5.403, 23.197], [3.797, 5.404, 23.196], [9.186, 1.795, 16.736], [9.047, 6.552, 23.618], [5.546, 9.358, 23.549], [5.514, 4.666, 16.774], [2.046, 4.111, 23.571], [5.549, 2.736, 22.103], [10.339, 7.41, 14.968], [8.426, 7.37, 17.195], [5.537, 0.83, 20.158], [0.298, 5.403, 23.195], [7.84, 5.445, 19.336], [3.796, 4.144, 21.617], [0.299, 0.147, 23.186], [2.203, 2.271, 19.998], [7.063, 9.436, 18.308], [2.949, 7.646, 17.096], [0.297, 4.145, 21.616], [5.548, 4.112, 23.571], [7.298, 4.145, 21.616], [2.134, 7.924, 19.942], [0.298, 1.622, 21.807], [9.051, 9.356, 23.55], [2.047, 6.553, 23.616], [5.542, 7.736, 20.01], [3.798, 6.867, 21.801], [0.297, 6.866, 21.799], [9.048, 7.982, 22.083], [1.652, -0.176, 19.28], [9.494, 0.082, 19.364], [2.05, 2.736, 22.102], [9.049, 1.296, 23.624], [7.298, 6.866, 21.8], [7.3, 1.621, 21.808], [3.985, 9.846, 18.308], [4.826, 2.322, 15.519], [0.383, 1.559, 19.094], [5.551, 1.296, 23.625], [2.049, 9.358, 23.551], [3.916, 1.996, 18.208], [8.879, 8.052, 19.991], [3.793, 9.392, 21.598], [4.427, 6.338, 16.047], [9.255, 4.826, 17.138], [9.118, 9.8, 15.171], [7.513, 0.414, 13.454], [5.631, 7.4, 17.472], [3.355, 9.305, 13.545], [3.368, 2.443, 12.166], [3.873, 5.446, 11.666], [6.168, 7.219, 14.727], [9.333, 1.91, 13.991], [10.391, 9.248, 12.956], [7.115, 8.61, 16.247], [6.446, 9.615, 10.493], [9.242, 4.044, 15.145], [2.936, 4.253, 16.402], [9.769, 2.686, 12.088]]}, "run_times": ["melt and quench of 2 cells with the learned potential PET-MAD, 64 runs (160 atoms): 1,968 to 5,215 s each on 4 vCPUs (AMD EPYC, Intel Xeon).", "r²SCAN relaxation, 125 runs (160 atoms): 128 to 1,288 s each on 16 vCPUs (AMD EPYC, Intel Xeon).", "HSE06 single point, 4 runs (160 atoms): 514 to 918 s each on 16 vCPUs (AMD EPYC, Intel Xeon)."]}